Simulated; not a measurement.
{"formula": "BaCa6V4O17", "space_group": "R-3m", "property": "refractive index and optical absorption", "method": {"name": "r²SCAN by independent particles, moved to HSE06's gap, without excitons, local fields, phonons or spin–orbit coupling", "program": "dft", "known_error": "In our tests on 54 crystals with direct gaps over 1.2 eV, it missed the refractive index measured below the gap by 3% on average, while Abbe numbers were about a quarter too high, and absorption near the edge was often only half the measured."}, "notes": ["The onsets share the error of HSE06's gap. In our tests on 35 oxides of early transition metals to which it gave over 4 eV, HSE06's gap was always wider than the measured one, mostly an edge of absorption, by 1.0 eV on average.", "Coordinates of k are in the reciprocal axes of the conventional cell.", "The remaining notes are on the crystal's structure and ground state.", "In our tests on thirteen oxides of pentavalent V, the gap in r²SCAN was from 13% narrower than the measured one to 30% wider, and more often wider."], "values": {"refractive_index_at_long_wavelengths": 1.93, "electronic_permittivity": 3.74, "refractive_index_at_589_nm": 1.98, "refractive_index_at_589_nm_by_polarisation": {"across c": 2.0, "along c": 1.94}, "birefringence_at_long_wavelengths": 0.046, "birefringence_at_589_nm": 0.055, "abbe_number": 27, "onset_of_direct_absorption_at_1_per_μm_eV": 4.08, "onset_above_band_gap_eV": 0.0, "onset_of_direct_absorption_at_10_per_μm_eV": 4.08, "direct_absorption_at_589_nm_per_μm": 0, "efficiency_of_an_ideal_solar_cell_0.5_μm_thick_by_direct_absorption_percent": 0.0}, "structure": {"cell": {"a": 7.245, "c": 26.159}, "sites": [["Ba", "3a", 0, 0, 0], ["Ca", "18h", 0.1528, 0.8472, 0.4373], ["V", "6c", 0, 0, 0.1353], ["V", "6c", 0, 0, 0.3173], ["O", "3b", 0, 0, 0.5], ["O", "6c", 0, 0, 0.2009], ["O", "6c", 0, 0, 0.3842], ["O", "18h", 0.1256, 0.8744, 0.7074], ["O", "18h", 0.1287, 0.8713, 0.1159]], "relaxed_in": "r²SCAN", "starting_structure": "a guess, made by putting other elements into another crystal's structure, and relaxing or resizing it with learned potentials"}, "ground_state": {"method": "r²SCAN", "program": "dft", "energy_above_hull_meV_per_atom": 0, "magnetic_order": "none"}, "notes_on_the_results": {"notes": ["Every transition is moved up by 1.19 eV, which makes the least direct gap 4.08 eV, as in HSE06. That is also its band gap.", "The transition across r²SCAN's least direct gap, at the zone-boundary point k = (0, 0.5, 1), is weak: its Kane energy 2|p|²/m is 0.20 eV, as a mean over polarisations (0.30 across c and 0.00 along c). The first transition at that point whose mean Kane energy is 1 eV or more lies 2.17 eV higher. But absorption is strong just above that gap, so the transition across the least direct gap doesn't describe the edge.", "Some polarisation reaches 1 per μm at 4.08 eV, and at 4.39 eV all of them do, a spread of 0.31 eV. By axis, it is first reached at 4.08 eV across c and 4.39 eV along c. In between, the strongest absorption falls back to 0.04 per μm, at 4.32 eV.", "Up to 11 eV, the mean ε₂, smoothed, has peaks of 1.7 at 4.2 eV, 5.0 at 6.2 eV, 4.9 at 7.6 eV and 6.3 at 9.0 eV."]}, "run_times": {"this_property": ["HSE06 single point with band energies (28 atoms, 25 k-points, bands at 4 k-points): 37 s on 16 vCPUs (AMD EPYC).", "r²SCAN single point with independent-particle optics, 2 runs (28 atoms, 50 k-points): 32 s (1 k-point for the optics, 100 empty bands) and 8.6 min (140 empty bands) on 4 vCPUs (AMD EPYC).", "Together these used 46 vCPU-minutes."]}}